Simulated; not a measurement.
{"formula": "Sr2MgPt2", "space_group": "Immm", "property": "Bader charges", "method": {"name": "r²SCAN, with Bader's analysis of the density", "program": "our DFT code", "known_error": "In our tests on over 100 crystals, our DFT code's and VASP's mean charges of an element differed by 0.01 e in the median, and by about 0.3 e at most, in perchlorates, where our DFT code's match a calculation with all the electrons."}, "notes": ["A Bader charge is not an oxidation state: in a salt it's usually smaller, and in an alloy it also counts how the atoms share the space.", "Our own script averages the atoms' charges, and gives any maximum of the density on a bond between two like atoms of a non-metal or metalloid to those atoms.", "Electrons between the atoms, as in an electride, count as an atom's unless the density has a maximum there.", "The values leave out spin–orbit coupling."], "structure": {"cell": {"a": 4.398, "b": 5.962, "c": 9.411}, "sites": [["Sr", "4i", 0, 0, 0.3019], ["Mg", "2b", 0, 0.5, 0.5], ["Pt", "4g", 0, 0.2642, 0]], "relaxed_in": "r²SCAN", "starting_structure": "a calculated one, made by putting other elements into a structure from the Materials Project or the Crystallography Open Database and relaxing it with the learned potential PET-OMat"}, "values": {"mean_charges_e": {"Sr": 1.3, "Mg": 1.3, "Pt": -1.95}, "mean_basin_volumes_Å3": {"Sr": 20.0, "Mg": 10.2, "Pt": 36.6}}, "ground_state": {"method": "r²SCAN", "program": "our DFT code", "energy_above_hull_meV_per_atom": 10, "magnetic_order": "none"}, "run_times": {"this_property": ["Our DFT code, r²SCAN single point with Bader charges (5 atoms, 800 k-points): 15 s on 4 vCPUs (AMD EPYC)."]}}